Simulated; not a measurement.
{"material": "amorphous La₀.₈Ti₀.₂O₁.₆ on InGaAs₂", "family": "amorphous insulators on silicon, germanium and other cubic channels", "design": {"channel": "InGaAs2", "host": "La", "guest": "Ti", "share": 0.2, "nitrogen": 0}, "what": "band alignment of amorphous La₀.₈Ti₀.₂O₁.₆ and InGaAs₂(001), as the mean of 10 stacks", "method": "A stack is periodic, with two abrupt interfaces on InGaAs₂(001), and has no native oxide, interlayer, hydrogen or fixed charge. Both of the channel's faces end in Ga and In. The insulator has just enough extra anions to take the electrons of the faces' cut bonds. The channel is an unstrained, ordered cell of eight atoms, and not a random alloy. The insulator was melted and quenched between the faces by the learned potential PET-MAD, with every mass set to 25 u, under restraints that keep the channel whole, its back bonds free of anions, the anions apart and the film unpolarised. Then r²SCAN relaxed it for up to about eight steps at one k-point, with the channel's inner planes held, and lined up the two sides by the potentials at their atoms. The insulator's edges are medians over 6 cells of the glass alone, which PET-MAD quenched and r²SCAN relaxed. They are from PBE0 with 1/ε∞ of exact exchange, in one snapshot of PET-MAD's zero-point and 300 K vibrations. The channel's edges are HSE06's at r²SCAN's lattice, with the valence edge raised as spin–orbit coupling raises r²SCAN's. The code is our DFT code, but for the channel's lattice and spin–orbit shift and the glass's ε∞, which are VASP's. The optical permittivity is from r²SCAN in VASP.", "check_against_measurements": {"summary": "This method failed its check, against internal photoemission from one group on 12 channels and photoemission from seven groups on silicon. Between channels, a change in the insulator's conduction edge over the channel's valence edge was 0.68 eV off (root mean square), where 0.5 was allowed and predicting no change gives 0.70. A change of insulator was 0.69 eV off for electrons, against 0.64, and 0.87 for holes, against 0.92. Without silica, both were about twice as far off as predicting no change. Against internal photoemission, the conduction edges of insulators other than silica lay 0.5 eV too low on silicon, on average, and 0.5 eV too high on germanium. Barriers for holes were 0.7 eV too high on average, and Al₂O₃'s and HfO₂'s on silicon 0.9 to 2.3 eV too high. Nine of the alloy channels weren't compared, SiGe among them. The channel's gap, which the barrier for electrons subtracts, is unchecked, as are the density, the permittivity and the bonds.", "properties": {}}, "caveats": ["The potential feels no long-range field, and it sets where the ions near the interface end up, and so the interface's dipole. Melting eight pairs again in r²SCAN moved their mean barriers by up to 0.7 eV, and the standard errors leave that out.", "A stack has a gap if r²SCAN gives it over 0.3 eV at its one k-point. The others are averaged in, and the mean is unsound if they are the majority.", "By our own rule, a cell is partly crystallised if its cations' strongest Bragg peak is over half a perfect crystal's. Glassy ones have 0.15 to 0.4 of it, and some lie between.", "The hybrid's gaps of these glasses can miss those of real films by about 2 eV either way. Silica's is 9.9 eV against a measured 8.9 (Afanas'ev and Stesmans, 2000)."], "percent_of_stacks_with_a_gap": 100.0, "channel_gap_ev": 0.52, "values": {"electron_barrier_ev": 2.928, "hole_barrier_ev": 2.005, "insulator_gap_ev": 5.454, "density_g_cm3": 5.736, "optical_permittivity": 4.23}, "standard_errors_of_sampling": {"electron_barrier_ev": 0.108, "hole_barrier_ev": 0.05, "insulator_gap_ev": 0.103, "density_g_cm3": 0.045, "optical_permittivity": 0.022}, "standard_deviation_between_stacks_ev": 0.146, "with_the_glass_edges_from": {"r2scan": {"electron_barrier_ev": 2.29, "hole_barrier_ev": 1.113}, "hse06": {"electron_barrier_ev": 2.7, "hole_barrier_ev": 1.771}, "dielectric_dependent_pbe0_at_rest": {"electron_barrier_ev": 3.012, "hole_barrier_ev": 2.084}}, "partly_crystallised_but_counted_with_the_rest": {"stacks": "0 of 10", "cells_of_the_glass": "1 of 6"}, "definitions": "The barrier for holes is the channel's valence edge less the insulator's, and that for electrons is the insulator's conduction edge less the channel's. By our own rule, the glass's valence edge passes over one filled level for every 20 anions, which in oxides usually puts it 0.2 to 0.7 eV under the highest, and with nitrogen can put it further. Its conduction edge passes over up to as many empty levels that are spread over fewer than ten atoms.", "run_times": ["r²SCAN and HSE06 on the channel's crystal in our DFT code (8 atoms): 279 s on 16 vCPUs (AMD EPYC).", "melt, quench and vibrations of the glass with PET-MAD, 6 runs (91 atoms): 893 to 1,368 s each on 4 vCPUs (AMD EPYC, Intel Xeon).", "r²SCAN relaxation of the glass in our DFT code, 6 runs (91 atoms): 183 to 804 s each on 16 vCPUs (AMD EPYC, Intel Xeon).", "levels of the glass in our DFT code, once with HSE06 and twice with dielectric-dependent PBE0, 6 runs (91 atoms): 216 to 385 s each on 16 vCPUs (AMD EPYC).", "melt and quench of the insulator on the channel with PET-MAD, 10 runs (230 atoms): 538 to 1,530 s each on 16 vCPUs (AMD EPYC, Intel Xeon).", "r²SCAN relaxation of the stack in our DFT code, 10 runs (230 atoms): 314 to 923 s each on 16 vCPUs (AMD EPYC)."]}